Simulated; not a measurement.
{"formula": "La2FeSi3", "space_group": "Fmmm", "property": "electric field gradients and quadrupole couplings", "method": {"name": "r²SCAN", "program": "dft", "known_error": "In our tests on 74 crystals, none a known magnet or with a U, 83 quadrupole couplings lay typically 10% from the measured ones, but small ones can be far off, and in four salts with nearly degenerate d orbitals Fe's Mössbauer splittings were mostly 1.6 to 3 times too large."}, "notes": ["The gradients are for atoms at rest. Vzz is the tensor's principal value of largest size. A coupling is the size of eQVzz/h, for the isotope's tabulated quadrupole moment Q (Stone, IAEA, INDC(NDS)-0833, 2021). A site's number counts its element's sites in the structure's order.", "The gradients are those of the magnetic state, whose order, uneven filling of the orbitals or slight distortion can give a site a gradient or an asymmetry that the structure's symmetry forbids. Where it makes a site's atoms differ, the largest is given. An NQR line leaves out the hyperfine field of that order, which would split it.", "The remaining notes are on the crystal's structure and ground state.", "r²SCAN puts the magnetic metals Cr, Fe and Co too low in energy beside many of their compounds, so one that has been made can seem unstable, most of all where that element is among its competing phases.", "r²SCAN can give a metal moments that are too large, or that the real one lacks, and can choose the wrong order."], "caution": "Some of these results are doubtful; see the notes after them.", "values": {"sites": {"La1": {"Vzz_1e21_V_per_m2": 3.9, "asymmetry": 0.24, "Vzz_axis": "along c", "isotope": "139La", "quadrupole_coupling_size_MHz": 19.4, "highest_NQR_line_MHz": 4.14}, "La2": {"Vzz_1e21_V_per_m2": 2.63, "asymmetry": 0.44, "Vzz_axis": "along a", "isotope": "139La", "quadrupole_coupling_size_MHz": 13.1, "highest_NQR_line_MHz": 2.75}, "Fe": {"Vzz_1e21_V_per_m2": 9.57, "asymmetry": 0.35}, "Si1": {"Vzz_1e21_V_per_m2": 2.69, "asymmetry": 0.15}, "Si2": {"Vzz_1e21_V_per_m2": 3.08, "asymmetry": 0.0}}}, "structure": {"cell": {"a": 8.293, "b": 8.805, "c": 14.304}, "sites": [["La", "8f", 0.25, 0.25, 0.25], ["La", "8h", 0, 0.2466, 0], ["Fe", "8i", 0, 0, 0.3349], ["Si", "8i", 0, 0, 0.1705], ["Si", "16n", 0.2439, 0, 0.4151]], "relaxed_in": "r²SCAN", "starting_structure": "a guess, made by putting other elements into a known structure and scaling its cell"}, "ground_state": {"method": "r²SCAN", "program": "dft", "energy_above_hull_meV_per_atom": 5, "magnetic_order": "antiferromagnetic"}, "notes_on_the_results": {"notes": ["At Fe, Si1 and Si2, a coarser mesh of k-points may change the gradient by up to a quarter, or by 0.04 × 10²¹ V/m² where it is small."]}, "run_times": {"this_property": ["r²SCAN single point with electric field gradients, 2 runs (24 atoms, spin-polarised): 47 s (180 k-points) and 1.7 min (384 k-points) on 16 vCPUs (AMD EPYC)."]}}